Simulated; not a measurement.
{"formula": "InSnSe3", "space_group": "P-31m", "property": "band gap under pressure", "method": {"name": "r²SCAN+rVV10, from cells of slightly less and more volume with the shape and atoms relaxed, at 0 K", "program": "dft", "known_error": "In our tests of r²SCAN on nine mostly stiff crystals without moments, the gap's dE/d ln V was on average 1.0 eV from the measured one and its dE/dP 7 meV per GPa, though a soft crystal's error per GPa can be many times that."}, "notes": ["Its molecules, chains or layers are only weakly bound to one another, so the modulus, and any slope per GPa, is rough.", "The slopes leave out spin–orbit coupling, which can change them."], "caution": "Some of these results are doubtful; see the notes after them.", "values": {"gap_slope_with_pressure_meV_per_GPa": -82.7, "gap_slope_with_log_volume_eV": 2.03, "least_direct_gap_slope_with_log_volume_eV": -0.09, "hydrostatic_bulk_modulus_GPa": 24.5}, "structure": {"cell": {"a": 6.791, "c": 6.957}, "sites": [["In", "2c", "1/3", "2/3", 0], ["Sn", "2e", 0, 0, 0.1935], ["Se", "6k", 0.3691, 0, 0.2595]], "relaxed_in": "r²SCAN+rVV10", "starting_structure": "a calculated one from the Alexandria database"}, "ground_state": {"method": "r²SCAN+rVV10", "program": "dft", "energy_above_hull_meV_per_atom": 84, "band_gap_eV": 0.39, "band_gap_with_spin_orbit_eV": 0.39, "magnetic_order": "none"}, "notes_on_the_results": {"notes": ["With 1% less and more volume (steps of 0.01 in ln V), and the shape and atoms relaxed, the pressure changes by +0.26 and −0.23 GPa, which is a bulk modulus of 24.5 GPa. Each 1% of volume changes a by 0.13% and c by 0.73%.", "The r²SCAN+rVV10 gap changes by −20 meV when squeezed and by +20 meV when stretched, so dE/d ln V is 2.03 eV and dE/dP is −82.7 meV per GPa.", "The least direct gap changes by +1 meV when squeezed and by −1 meV when stretched, so its dE/d ln V is −0.09 eV and its dE/dP is 3.8 meV per GPa.", "A slope of under 1 eV in the volume is within the method's error, so even its sign is unsure.", "The remaining notes are on the crystal's structure and ground state.", "In r²SCAN+rVV10, a gap as narrow as this crystal's is often half the real one, or less."]}, "run_times": {"this_property": ["r²SCAN+rVV10 relaxation in a fixed cell, 5 runs (10 atoms, 150 k-points): from 6 s (4 steps) to 15 s (3 steps) on 16 vCPUs, summing to 49 s.", "r²SCAN+rVV10 single point with band energies, 3 runs (10 atoms, 96 k-points, bands at 33 k-points): 23 to 40 s each on 4 vCPUs (Intel Xeon), summing to 1.7 min.", "Together these used 20 vCPU-minutes."]}}